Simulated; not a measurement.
{"formula": "Rb3AgMo2O8", "space_group": "P-3m1", "property": "relaxed structure and formation energy", "method": {"name": "r²SCAN", "program": "dft", "known_error": "On oxides and halides in our tests, it missed measured formation enthalpies by 0.07 eV per atom and volumes by 1% on average. Its competing phases and elements may have used any of our builds. Put on one zero, their energies agreed within 0.13 meV per atom in nine of ten, but about one magnetic run in fifty ended in another state."}, "notes": ["A learned potential took the relaxation's first steps, and DFT finished it. No distortion of lower symmetry was looked for, except any that an order of spins or orbitals brings, so the crystal may be unstable against one.", "The hull is built from a list of measured and predicted phases of these elements, in the same method. Most of those were relaxed by a learned potential and then loosely by DFT, which in a few left the potential's cell as it was.", "In our tests the cohesive energies of 22 transition metals missed by 0.4 eV per atom on average, and a compound carries its elements' errors in proportion.", "A label such as Rb1 counts that element's sites, in the structure's order.", "The formation energy is relative to bcc Rb, fcc Ag, bcc Mo and O₂ molecules.", "Our list of phases has no other structure of this formula, so none was compared.", "r²SCAN puts Cu's and Ag's filled d levels too high, so such a compound's gap is typically 0.8 to 1.5 eV too narrow, and can close."], "values": {"formation_energy_eV_per_atom": -2.032, "energy_above_hull_meV_per_atom": 2, "cohesive_energy_eV_per_atom": 4.83, "band_gap_eV": 3.74, "gap_is_direct": false, "least_direct_gap_eV": 3.79, "density_g_per_cm3": 4.41, "volume_Å3_per_atom": 18.4, "magnetic_order": "none", "dimensions_of_bonding": 3, "is_polar": false, "nearest_neighbours_Å": {"Mo–O": 1.75, "Ag–O": 2.47, "Rb–O": 2.72}, "neighbours": {"Rb1": "12 O (6 at 3.02 and 6 at 3.54 Å)", "Rb2": "10 O (1 at 2.72, 6 at 3.09 and 3 at 3.27 Å)", "Ag": "6 O at 2.47 Å [AgO₆ octahedron, angles 82 to 98°]", "Mo": "4 O (1 at 1.75 and 3 at 1.78 Å) [MoO₄ tetrahedron]", "O1": "1 Mo at 1.75 Å and 4 Rb (1 at 2.72 and 3 at 3.54 Å)", "O2": "1 Mo at 1.78 Å, 1 Ag at 2.47 Å (Mo–O–Ag 161°) and 4 Rb (1 at 3.02, 2 at 3.09 and 1 at 3.27 Å)"}, "shortest_distances_of_other_pairs_Å": {"Rb–Mo": 3.47, "Rb–Ag": 3.74}, "lowest_mixture_of_other_formulas": [{"formula": "Rb2MoO4", "space_group": "C2/m", "share_of_atoms": 0.75, "formation_energy_eV_per_atom": -2.275, "structure_is_from": "the Materials Project"}, {"formula": "Ag2MoO4", "space_group": "Fd-3m", "share_of_atoms": 0.25, "formation_energy_eV_per_atom": -1.314, "structure_is_from": "the Materials Project"}], "energy_above_that_mixture_meV_per_atom": 2}, "structure": {"cell": {"a": 6.124, "c": 7.934}, "sites": [["Rb", "1a", 0, 0, 0], ["Rb", "2d", "1/3", "2/3", 0.3469], ["Ag", "1b", 0, 0, 0.5], ["Mo", "2d", "1/3", "2/3", 0.7836], ["O", "2d", "1/3", "2/3", 0.0046], ["O", "6i", 0.1772, 0.8228, 0.7023]], "relaxed_in": "r²SCAN", "before_relaxation": {"source": "a calculated one from the Alexandria database", "space_group": "P-3m1", "cell": {"a": 6.28, "c": 8.077}, "sites": [["Rb", "1a", 0, 0, 0], ["Rb", "2d", "1/3", "2/3", 0.3394], ["Ag", "1b", 0, 0, 0.5], ["Mo", "2d", "1/3", "2/3", 0.7802], ["O", "2d", "1/3", "2/3", 0.0009], ["O", "6i", 0.178, 0.822, 0.7005]]}}, "notes_on_the_results": {"notes": ["Through its 6 O, Ag shares corners with 6 Mo. Through its 4 O, Mo shares corners with 3 Ag. That count leaves out Rb.", "No moments survive from a start with parallel spins.", "The band gap is indirect, from A to M. The least direct gap lies at M."]}, "run_times": {"relaxation_and_ground_state": ["The learned potential PET-MAD, first guess at the structure, which DFT may not use (14 atoms): 22 s on 4 vCPUs (AMD EPYC).", "r²SCAN single point, 2 runs (14 atoms): 14 s (144 k-points) and 19 s (36 k-points, spin-polarised) on 4 vCPUs (Intel Xeon).", "r²SCAN relaxation (14 atoms, 36 k-points, 5 steps): 13 s on 4 vCPUs (Intel Xeon).", "r²SCAN single point with band energies, 2 runs (14 atoms, 36 k-points): 10 s (bands at 13 k-points) and 18 s (bands at 38 k-points) on 4 vCPUs (Intel Xeon).", "Together these used 6.4 vCPU-minutes."]}}